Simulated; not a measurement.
{"material": "amorphous Ge₄₄Zr₃₁Nb₁₈Si₇ oxide", "family": "optical oxide films and glasses", "design": {"base": "Ge", "second": "Nb", "second_percent": 18, "third": "Si", "third_percent": 7, "fourth": "Zr", "fourth_percent": 31}, "nominal_atomic_percent": {"Ge": 14.24, "Nb": 5.83, "O": 67.64, "Si": 2.27, "Zr": 10.03}, "method": "One cell of this glass, which learned potentials quenched from the melt and DFT then relaxed. One cell's values scatter about the glass's. Springs kept the hot anions from pairing. So fast a quench leaves more disorder than a real glass has, and the composition may really crystallise or unmix. VASP then calculated the cells in r²SCAN+rVV10 at one k-point, without spin. A learned potential proposes how the ions follow a strain or a field, and directions in which it slides are pinned. That can leave one cell's modulus a fifth too high. The moduli are Voigt's averages, an upper bound. Neighbours are counted within 1.32 times the cation's usual distance to its three nearest anions, and their means are over the cations. The mean bond length averages each kind of bond's median. The formation energy is from the elements' crystals and molecules, with no correction. The electrons' responses are plain r²SCAN's. The spectrum is of independent electrons on a finer mesh, with the empty bands raised by HSE06's shift. Tauc's line is fitted where α is 30,000 to 200,000 per cm, and no gap is given where it ends well below the cells' lowest transitions. The index is at 633 nm, from ε∞ in a finite field, with that spectrum's dispersion.", "check_against_measurements": {"summary": "Against measurements on dense films and bulk glasses of oxides and oxynitrides, this method's mean error, and its root-mean-square error in a change, were: density 1% low and 5% (45 cases); Young's modulus 18% low and 21% (29 cases); index 1% high and 3% (34 cases); dielectric constant κ 3% low and 37% (76 cases); Tauc gap 13% low and 23% (31 cases, and 1 with no value). Over amorphous materials of all sorts, they were 1% high and 2% for 50 bond lengths, and 1% high and 13% for 53 coordination numbers. No formation energy or thermal conductivity was compared.", "properties": {"density": {"bar": "met", "least_change_taken_as_resolved": "12%"}, "Young's modulus": {"bar": "missed, with an error in a change of 21% (23% among films), against a bar of 11% and 64% for predicting no change", "least_change_taken_as_resolved": "26%"}, "refractive index": {"bar": "missed, with an error in a change of 4.1% among films, against a bar of 3.5% and 19% for predicting no change", "least_change_taken_as_resolved": "7%"}, "dielectric constant κ": {"bar": "missed, with an error in a change of 37% (45% among films), against a bar of 15% and 90% for predicting no change", "least_change_taken_as_resolved": "57%"}, "Tauc gap": {"bar": "missed, with an error in a change of 23%, against a bar of 9% and 39% for predicting no change", "least_change_taken_as_resolved": "26%"}, "mean bond length": {"bar": "missed, with an error in a change of 2.7% among films, against a bar of 2% and 22% for predicting no change", "least_change_taken_as_resolved": "4%"}, "mean coordination number": {"bar": "missed, with an error in a change of 13% (15% among films), against a bar of 10% and 69% for predicting no change", "least_change_taken_as_resolved": "17%"}}}, "known_limit": "In the comparison with measurements, five of nine films with much La or Zr had a calculated κ of 1.6 to 1.8 times the measured one, though two of LaLuO₃ had a third too little. So a rise in κ that comes from adding either may not be real.", "atoms_in_the_cell": {"Ge": 14, "Nb": 6, "O": 67, "Si": 2, "Zr": 10}, "density_g_per_cm3": 4.468, "youngs_modulus_gpa": 90.686, "mean_coordination": 5.0, "mean_bond_length_angstrom": 1.926, "formation_energy_ev_per_atom": -2.601, "bulk_modulus_gpa": 70.945, "shear_modulus_gpa": 35.233, "failures": [], "structure_from_the_learned_potential": {"cubic_cell_side_angstrom": 11.03, "positions_angstrom": {"Ge": [[5.267, 6.235, 3.298], [10.316, 4.68, 8.902], [0.129, 10.874, 1.187], [7.82, 10.762, 3.879], [7.068, 8.741, 6.184], [5.508, 0.558, 1.969], [1.644, 7.436, 0.189], [2.373, 4.191, 8.584], [6.507, 2.191, 5.398], [3.992, 8.637, 1.905], [1.801, 8.793, 6.601], [7.817, 10.037, 8.998], [2.477, 4.262, 0.526], [5.464, 8.249, 10.172]], "Nb": [[9.788, 2.018, 6.635], [2.574, 10.159, 9.739], [5.326, 1.053, 9.501], [10.248, 6.765, 6.531], [7.471, 4.894, 0.914], [8.564, 7.471, 3.362]], "O": [[7.912, 2.196, 6.571], [3.522, 5.042, 7.573], [8.37, 6.32, 0.235], [5.302, 0.129, 7.757], [6.508, 4.761, 7.357], [0.907, 10.484, 8.798], [1.849, 5.846, 0.809], [2.858, 7.467, 6.336], [5.009, 7.79, 0.766], [10.187, 7.652, 2.286], [7.222, 3.581, 4.489], [9.672, 9.997, 1.136], [9.493, 9.732, 9.533], [5.336, 8.964, 6.301], [3.309, 3.755, 1.921], [0.251, 8.214, 7.239], [8.433, 5.679, 2.838], [8.458, 3.367, 1.665], [6.496, 4.427, 10.482], [3.361, 0.79, 9.578], [4.261, 10.329, 2.104], [10.058, 2.426, 4.731], [5.354, 6.856, 9.186], [5.156, 1.836, 3.065], [10.872, 4.018, 2.396], [5.405, 1.23, 0.381], [7.575, 9.069, 4.492], [10.073, 7.754, 4.767], [4.32, 5.12, 4.272], [2.46, 3.647, 5.349], [7.904, 7.237, 6.48], [0.005, 7.74, 10.793], [2.23, 1.583, 4.028], [10.587, 0.902, 10.646], [1.641, 10.472, 0.292], [5.284, 2.718, 8.852], [4.672, 9.783, 9.923], [0.776, 10.142, 2.744], [2.101, 2.615, 7.978], [10.939, 1.348, 2.123], [4.388, 7.739, 3.344], [7.215, 0.496, 9.563], [9.537, 6.068, 8.197], [1.711, 6.574, 3.968], [7.139, 10.976, 2.283], [0.641, 5.712, 6.309], [1.253, 3.156, 0.038], [5.897, 5.389, 1.922], [6.624, 6.668, 4.339], [1.288, 9.536, 5.084], [2.25, 8.251, 1.719], [9.254, 5.21, 5.351], [9.598, 3.967, 10.281], [9.479, 10.962, 4.245], [7.755, 8.263, 1.978], [3.024, 9.662, 7.65], [3.637, 0.111, 5.769], [0.977, 5.126, 9.071], [7.237, 8.706, 10.059], [10.287, 3.498, 7.559], [4.839, 2.611, 5.63], [3.438, 4.348, 10.053], [7.853, 9.846, 7.277], [2.646, 8.166, 10.012], [9.764, 0.786, 8.093], [0.595, 1.099, 6.158], [6.683, 0.513, 4.947]], "Si": [[10.508, 0.005, 9.283], [4.417, 10.228, 6.813]], "Zr": [[7.299, 5.313, 5.719], [3.709, 3.032, 3.696], [5.295, 4.873, 8.876], [2.621, 5.692, 5.503], [9.344, 3.948, 3.568], [10.481, 2.899, 0.781], [0.746, 8.188, 3.513], [2.547, 1.789, 6.204], [9.208, 8.26, 0.34], [0.41, 0.619, 4.104]]}}, "structure_relaxed_by_dft": {"cubic_cell_side_angstrom": 11.034, "positions_angstrom": {"Ge": [[5.275, 6.229, 3.286], [10.31, 4.682, 8.911], [0.133, 10.878, 1.186], [7.824, 10.762, 3.881], [7.067, 8.74, 6.193], [5.508, 0.568, 1.977], [1.659, 7.443, 0.186], [2.36, 4.203, 8.582], [6.498, 2.185, 5.417], [3.995, 8.652, 1.924], [1.785, 8.823, 6.614], [7.822, 10.048, 9.007], [2.467, 4.259, 0.524], [5.459, 8.26, 10.18]], "Nb": [[9.802, 2.015, 6.638], [2.589, 10.172, 9.745], [5.333, 1.064, 9.503], [10.252, 6.769, 6.531], [7.493, 4.898, 0.903], [8.561, 7.456, 3.376]], "O": [[7.922, 2.194, 6.573], [3.508, 5.056, 7.564], [8.383, 6.335, 0.228], [5.303, 0.133, 7.758], [6.474, 4.744, 7.341], [0.914, 10.47, 8.796], [1.871, 5.855, 0.821], [2.841, 7.49, 6.343], [5.03, 7.817, 0.787], [10.192, 7.649, 2.285], [7.211, 3.576, 4.496], [9.671, 10.004, 1.144], [9.5, 9.733, 9.539], [5.334, 8.957, 6.315], [3.309, 3.743, 1.912], [0.234, 8.223, 7.244], [8.438, 5.665, 2.809], [8.461, 3.355, 1.668], [6.509, 4.434, 10.48], [3.365, 0.804, 9.571], [4.257, 10.349, 2.144], [10.068, 2.415, 4.728], [5.358, 6.866, 9.188], [5.181, 1.857, 3.074], [10.878, 4.013, 2.382], [5.406, 1.229, 0.381], [7.58, 9.069, 4.502], [10.077, 7.74, 4.765], [4.334, 5.12, 4.279], [2.456, 3.658, 5.345], [7.901, 7.23, 6.479], [0.019, 7.751, 10.79], [2.243, 1.589, 4.029], [10.596, 0.898, 10.64], [1.652, 10.481, 0.293], [5.286, 2.731, 8.852], [4.681, 9.807, 9.938], [0.779, 10.147, 2.74], [2.114, 2.614, 7.992], [10.947, 1.351, 2.128], [4.398, 7.739, 3.355], [7.231, 0.517, 9.56], [9.511, 6.048, 8.175], [1.707, 6.575, 3.97], [7.144, 10.987, 2.282], [0.648, 5.712, 6.338], [1.236, 3.158, 0.029], [5.906, 5.391, 1.903], [6.644, 6.659, 4.321], [1.265, 9.549, 5.085], [2.253, 8.255, 1.73], [9.26, 5.213, 5.334], [9.571, 3.981, 10.293], [9.487, 10.956, 4.24], [7.767, 8.268, 1.996], [3.03, 9.673, 7.669], [3.628, 0.09, 5.755], [0.965, 5.142, 9.089], [7.234, 8.719, 10.071], [10.309, 3.486, 7.575], [4.814, 2.585, 5.647], [3.428, 4.359, 10.053], [7.866, 9.843, 7.282], [2.688, 8.175, 10.031], [9.775, 0.773, 8.083], [0.611, 1.11, 6.16], [6.686, 0.5, 4.963]], "Si": [[10.519, 11.03, 9.277], [4.416, 10.232, 6.814]], "Zr": [[7.297, 5.307, 5.724], [3.71, 3.044, 3.695], [5.289, 4.876, 8.884], [2.616, 5.709, 5.509], [9.352, 3.944, 3.565], [10.465, 2.883, 0.772], [0.746, 8.197, 3.503], [2.577, 1.802, 6.211], [9.222, 8.263, 0.346], [0.423, 0.621, 4.111]]}}, "run_times": ["melt and quench on the learned potential PET-MAD-S 1.6 (with VASP's single points, to correct its pressure), 6 runs (99 to 102 atoms): 7,192 to 11,000 s each on 4 vCPUs (AMD EPYC).", "r²SCAN+rVV10 relaxation in VASP, 6 runs (99 to 102 atoms): 450 to 1,460 s each on 16 vCPUs (AMD EPYC, Intel Xeon).", "r²SCAN response to a field in VASP, 4 runs (99 to 102 atoms): 2,281 to 4,487 s each on 16 vCPUs (AMD EPYC).", "r²SCAN+rVV10 force constants in VASP, 4 runs (99 to 102 atoms): 916 to 1,372 s each on 16 vCPUs (AMD EPYC).", "r²SCAN+rVV10 elastic constants in VASP, 6 runs (99 to 102 atoms): 1,687 to 2,680 s each on 16 vCPUs (AMD EPYC, Intel Xeon).", "HSE06 levels in VASP, 4 runs (99 to 102 atoms): 272 to 465 s each on 16 vCPUs (AMD EPYC, Intel Xeon).", "r²SCAN optical spectrum in VASP, 4 runs (99 to 102 atoms): 626 to 1,073 s each on 16 vCPUs (AMD EPYC, Intel Xeon)."]}